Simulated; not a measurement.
{"formula": "Ba2YCu2CoO7", "space_group": "Pmmm", "property": "altermagnetism and spin splitting", "method": {"name": "r²SCAN+U (U = 3 eV on Cu and 2.3 eV on Co)", "program": "dft", "known_error": "Its classing of a given order agreed with a second analysis for all 137 antiferromagnets in our tests, so it is as sure as the calculated order and structure."}, "notes": ["In the calculated order, spins are opposed in all of the Cu–Cu pairs at 3.25 Å and in all of the Co–Co pairs at 3.85 Å. The real crystal's pattern can be another.", "The remaining notes are on the crystal's structure and ground state.", "In our tests on ten oxides and oxychlorides of divalent Cu, the gap in r²SCAN with a U missed measured ones by 0.4 eV on average, and was from 1.0 too narrow to 0.4 too wide.", "r²SCAN+U can choose the wrong magnetic order, or give one to a crystal that really has none.", "Where Cu is beyond divalent, the gap and the moments can be false: r²SCAN with a U gave both to LaCuO₃, whose films are paramagnetic metals (Wang et al., arXiv:2504.07369, 2025)."], "values": {"is_altermagnet": false, "largest_spin_moment_within_a_sphere_μB": 1.71}, "structure": {"cell": {"a": 3.852, "b": 3.868, "c": 11.702}, "sites": [["Ba", "2q", 0, 0, 0.3117], ["Y", "1a", 0, 0, 0], ["Cu", "2t", 0.5, 0.5, 0.1388], ["Co", "1h", 0.5, 0.5, 0.5], ["O", "1d", 0.5, 0, 0.5], ["O", "2r", 0, 0.5, 0.1223], ["O", "2s", 0.5, 0, 0.1216], ["O", "2t", 0.5, 0.5, 0.3466]], "relaxed_in": "r²SCAN+U (U = 3 eV on Cu and 2.3 eV on Co)", "starting_structure": "a calculated one from the Materials Project"}, "ground_state": {"method": "r²SCAN+U", "program": "dft", "energy_above_hull_meV_per_atom": 24, "magnetic_order": "antiferromagnetic"}, "notes_on_the_results": {"notes": ["It isn't an altermagnet, since a translation takes one spin's atoms to the other's, which makes the two spins' bands the same at every k-point. None of the orders that were searched is one."]}}